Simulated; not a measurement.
{"formula": "Ti6Ge5", "space_group": "Ibam", "property": "core-level shift in X-ray photoemission", "of": {"line": "Ti 2p", "reference": "titanium, in space group 194"}, "method": {"name": "r²SCAN without spin–orbit coupling, with a core electron lifted to the Fermi level on one atom in a supercell of 66 atoms, and the valence electrons relaxed (ΔSCF). Our own script subtracts the reference crystal's result", "program": "VASP 6.6.1", "known_error": "In our tests on 43 lines of metals it missed the measured shifts by 0.3 eV on average, and Pd's and Pt's in intermetallics were about 0.6 too high."}, "notes": ["The sites of Ti are numbered as the structure lists them, and a value without a site is the mean over its atoms.", "A positive shift is a higher binding energy than the reference's. The initial-state part is from the level's depth in the ground state, and the screening part is positive where the hole is screened less well than in the reference. Satellites, vibrations and surfaces are left out.", "The level's depth is from the crystal's own cell, and the screening part from two runs of the supercell with the same settings, with the hole and without. There the hole's atom is a species of its own, and the others may have softer PAW files.", "The reference was calculated at its measured structure."], "values": {"binding_energy_from_the_fermi_level_eV": 453.85, "binding_energy_shift_eV": 0.05, "initial_state_part_eV": 0.08, "screening_part_eV": -0.03, "binding_energy_from_the_fermi_level_by_site_eV": {"Ti1": 453.47, "Ti2": 454.24, "Ti3": 453.83}, "binding_energy_shift_by_site_eV": {"Ti1": -0.33, "Ti2": 0.44, "Ti3": 0.03}, "initial_state_part_by_site_eV": {"Ti1": -0.41, "Ti2": 0.6, "Ti3": 0.04}, "screening_part_by_site_eV": {"Ti1": 0.08, "Ti2": -0.16, "Ti3": -0.01}, "counted_from": "the Fermi level", "reference_counted_from": "the Fermi level"}, "structure": {"cell": {"a": 7.933, "b": 16.88, "c": 5.21}, "sites": [["Ti", "8g", 0, 0.3086, 0.25], ["Ti", "8j", 0.1132, 0.142, 0], ["Ti", "8j", 0.242, 0.4372, 0], ["Ge", "4a", 0, 0, 0.25], ["Ge", "8j", 0.0974, 0.5678, 0], ["Ge", "8j", 0.2005, 0.7892, 0]], "relaxed_in": "r²SCAN", "starting_structure": "a measured one from the Crystallography Open Database"}, "ground_state": {"method": "r²SCAN", "program": "our DFT code", "energy_above_hull_meV_per_atom": 15, "magnetic_order": "none"}, "run_times": {"this_property": ["VASP, r²SCAN ground state with its core levels, 2 runs: 37 s (2 atoms, 6,776 k-points) and 21 min (22 atoms, 320 k-points) on 16 vCPUs (AMD EPYC).", "VASP, r²SCAN ΔSCF core-level binding energy from a ground state and a core-hole run, 4 runs: from 8.3 min (36 atoms, 4×4×4 k-mesh) to 31 min (66 atoms, 24 k-points) on 16 vCPUs, summing to 75 min.", "Together these used 26 vCPU-hours.", "Its runs, timed or not, include those on its reference."]}}